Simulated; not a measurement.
{"formula": "AgInBr5", "space_group": "C2/c", "property": "relaxed structure and formation energy", "method": {"name": "r²SCAN+rVV10", "program": "dft", "known_error": "On compounds with a large volume per atom in our tests, it missed measured formation enthalpies by 0.06 eV per atom and volumes by 1.7% on average. Its competing phases and elements may have used any of our builds. Put on one zero, their energies agreed within 0.13 meV per atom in nine of ten, but about one magnetic run in fifty ended in another state."}, "notes": ["The hull is built from a list of measured and predicted phases of these elements, in the same method. Most of those were relaxed by a learned potential and then loosely by DFT, which in a few left the potential's cell as it was.", "In our tests the cohesive energies of 22 transition metals missed by 0.4 eV per atom on average, and a compound carries its elements' errors in proportion.", "A label such as Br1 counts that element's sites, in the structure's order.", "The formation energy is relative to fcc Ag, fcc In and solid Br₂.", "Our list of phases has no other structure of this formula, so none was compared.", "Without a U, r²SCAN+rVV10 can turn an insulating oxide or halide with moments into a metal.", "r²SCAN+rVV10 can give a metal moments that are too large, or that the real one lacks, and can choose the wrong order."], "caution": "Some of these results are doubtful; see the notes after them.", "values": {"formation_energy_eV_per_atom": -0.634, "energy_above_hull_meV_per_atom": 74, "cohesive_energy_eV_per_atom": 2.52, "band_gap_eV": 0.0, "states_at_fermi_level_per_eV_per_atom": 0.13, "unenhanced_sommerfeld_coefficient_mJ_per_K2_per_mol_of_atoms": 0.32, "density_g_per_cm3": 4.91, "volume_Å3_per_atom": 30.06, "magnetic_order": "antiferromagnetic", "kind_of_order_is_decided_in_this_method": true, "net_moment_μB_per_formula_unit": 0.0, "dimensions_of_bonding": 3, "is_polar": false, "nearest_neighbours_Å": {"In–Br": 2.52, "Ag–Br": 2.62}, "neighbours": {"Ag": "6 Br (2 at 2.62, 2 at 2.67 and 2 at 2.95 Å) [AgBr₆ octahedron, uneven bonds, angles 86 to 94°]", "In": "4 Br (2 at 2.52 and 2 at 2.57 Å) [InBr₄ tetrahedron, angles 99 to 122°]", "Br1": "2 Ag at 2.62 Å (130° apart)", "Br2": "1 In at 2.57 Å and 1 Ag at 2.67 Å (In–Br–Ag 106°)", "Br3": "1 In at 2.52 Å and 1 Ag at 2.95 Å (In–Br–Ag 121°)"}, "lowest_mixture_of_other_formulas": [{"formula": "InBr3", "space_group": "C2/m", "share_of_atoms": 0.571, "formation_energy_eV_per_atom": -1.007, "structure_is_from": "the Materials Project"}, {"formula": "Ag3Br4", "space_group": "C2/m", "share_of_atoms": 0.333, "formation_energy_eV_per_atom": -0.397, "structure_is_by_analogy": true}, {"formula": "Br2", "share_of_atoms": 0.095}], "energy_above_that_mixture_meV_per_atom": 74}, "structure": {"cell": {"a": 7.169, "b": 12.953, "c": 9.486, "beta": 107.14}, "sites": [["Ag", "4a", 0, 0, 0], ["In", "4e", 0, 0.2651, 0.25], ["Br", "4e", 0, 0.9144, 0.25], ["Br", "8f", 0.2235, 0.1535, 0.145], ["Br", "8f", 0.1344, 0.3848, 0.4658]], "relaxed_in": "r²SCAN+rVV10", "before_relaxation": {"source": "a calculated one from the Alexandria database", "space_group": "C2/c", "cell": {"a": 10.078, "b": 11.891, "c": 9.534, "beta": 111.16}, "sites": [["Ag", "4a", 0, 0, 0], ["In", "4e", 0, 0.309, 0.25], ["Br", "4e", 0, 0.9099, 0.25], ["Br", "8f", 0.1417, 0.1841, 0.1278], ["Br", "8f", 0.1793, 0.4211, 0.456]]}}, "notes_on_the_results": {"notes": ["DFT reaches this structure both by itself and after a learned potential has taken the relaxation's first steps. No distortion of lower symmetry was looked for, except any that an order of spins or orbitals brings, so the crystal may be unstable against one.", "The states at the Fermi level are averaged over about 0.1 eV. Its bands overlap so little that this average may be what gives it most of them, so they and the Sommerfeld coefficient are only rough.", "The crystal's relaxation moved far from the starting structure.", "Through its 6 Br, Ag shares corners with 2 Ag (Ag–Br–Ag 130°) and 4 In. Through its 4 Br, In shares corners with 4 Ag.", "The crystal's strongest bonds, judged by their lengths, formed chains before its relaxation, and now form a three-dimensional network. A bond that joins them, Ag–Br, has shortened from 3.24 to 2.95 Å.", "Any gap is under 0.05 eV, as the valence and conduction bands touch or nearly do."]}, "run_times": {"relaxation_and_ground_state": ["The learned potential PET-MAD, first guess at the structure, which DFT may not use (14 atoms): 16 s on 4 vCPUs (AMD EPYC).", "r²SCAN+rVV10 single point, 5 runs (14 atoms): from 12 s (45 k-points, light settings) to 27 s (18 k-points, spin-polarised) on 4 vCPUs (Intel Xeon), summing to 93 s.", "r²SCAN+rVV10 single point, 18 runs: from 10 s (14 atoms, 45 k-points, spin-polarised, light settings) to 62 s (28 atoms, 120 k-points, spin-polarised) on 16 vCPUs (Intel Xeon), summing to 7.5 min.", "r²SCAN+rVV10 relaxation, 6 runs (14 atoms): from 7 s (36 k-points, 2 steps) to 65 s (100 k-points, 14 steps) on 16 vCPUs (Intel Xeon), summing to 2.4 min.", "r²SCAN+rVV10 single point with band energies, 2 runs (28 atoms, 120 k-points, spin-polarised): 86 s (bands at 21 k-points) and 4.5 min (bands at 127 k-points) on 16 vCPUs (Intel Xeon).", "Together these used 4.3 vCPU-hours."]}}